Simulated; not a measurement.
{"formula": "Ni2Zn", "space_group": "P-3m1", "property": "magnetic ground state among collinear orders", "method": {"name": "r²SCAN", "program": "dft", "known_error": "On metals of V to Ni other than oxides and halides in our tests, it told rightly whether a magnet has a net moment or is an antiferromagnet in 82 of 96, made strong magnets' net moments 14% too large on average, and gave moments to 13 of 22 that have no magnetic order. Its competing phases and elements may have used any of our builds. Put on one zero, their energies agreed within 0.13 meV per atom in nine of ten, but about one magnetic run in fifty ended in another state."}, "notes": ["The moments are spins alone, and a site's is that within a sphere whose radius is about 0.4 of its atom's shortest bond.", "A label such as Ni1 counts that element's sites, in the structure's order.", "Moments that are too large can reverse the polarisation's sign, as they do in iron.", "In our tests r²SCAN made most magnetic metals' net moments too large, a few by over half. A weak moment can be several times too large, and even a large one may not be real."], "caution": "Some of these results are doubtful; see the notes after them.", "structure": {"cell": {"a": 3.977, "c": 4.884}, "sites": [["Ni", "1a", 0, 0, 0], ["Ni", "1b", 0, 0, 0.5], ["Ni", "2d", "1/3", "2/3", 0.1674], ["Zn", "2d", "1/3", "2/3", 0.6764]], "relaxed_in": "r²SCAN", "starting_structure": "a calculated one from the Alexandria database"}, "values": {"magnetic_order": "ferromagnetic", "kind_of_order_is_decided_in_this_method": false, "net_moment_μB_per_formula_unit": 0.14, "magnetisation_T": 0.048, "site_moments_μB": {"Ni1": 0.21, "Ni2": 0.04, "Ni3": 0.04}, "spin_polarisation_at_fermi_level_percent": -7, "list_of_orders": [{"order": "parallel spins", "energy_meV_per_magnetic_atom": 0}, {"order": "spins opposed in 2/3 of the Ni1–Ni1 pairs at 3.98 Å", "energy_meV_per_magnetic_atom": 2.8}, {"order": "no moments", "energy_meV_per_magnetic_atom": 4.6}]}, "ground_state": {"method": "r²SCAN", "program": "dft", "energy_above_hull_meV_per_atom": 44}, "notes_on_the_results": {"notes": ["By their coarse meshes of k-points, the list's energies can be several meV off.", "The polarisation is averaged over about 0.1 eV, and is negative since it favours the minority spin.", "Another structure of this formula, one built by analogy with a form of Pd₂Zn, in space group Pnma, lies 16 meV per atom below the crystal.", "The magnetic order is undecided, since the lowest states are too close to rank with confidence. The values are for one of them. DFT often gives a metal weak moments that the real one lacks, so this one's may not be real.", "This is the lowest state found from five collinear starts. The list's distances and energies, per magnetic atom, are from rougher runs with fewer k-points, on the structure relaxed from parallel spins. With the full k-points, and relaxed only where that promised a gain, the best other state lies 2.0 meV per magnetic atom higher. The atoms that count as magnetic here are 1/4 of the Ni."]}}